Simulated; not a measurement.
{"series": "A free film of HfO2 with faces that come from the fluorite cube's {110}, 10 layers of cations thick, at its crystal's own lattice, bare", "what_changes": "the phase and its face", "about": "These values are gathered from the members' own records, and the series may have further members that aren't given here. A pair of members is compared in the methods that have both. The methods disagree on it if two put it in opposite orders, each by more than any stated margin, and it's otherwise too close to tell if one is within that margin. Signs are counted likewise. A percentage is null where the mean size is within the margin. Agreement between methods doesn't show that they're right.", "quantities": [{"quantity": "the mean surface energy of its two faces, in J/m²", "methods_and_checks": ["Single points, in VASP unless another code is named, on r²SCAN+rVV10 structures that the learned potential PET-MAD searched, at 0 K with static nuclei. One-shot HSE06 is HSE06's energy and levels on r²SCAN+rVV10's orbitals, without self-consistency. r²SCAN+rVV10's bare surface energies, as means over Wulff shapes, against 17 measured on oxides, nearly all by calorimetry on powders: 28% off on average (our mark is 25%), and 7 are too large in size; the changes between them are 79% off (mark 50%), and 37 of 49 go the right way. This missed our marks. The measurements disagree too: monoclinic ZrO2 has 3.45 J/m² by its heat of solution (Radha et al., 2009), and 1.93 by that of adsorbing water (Drazin and Castro, 2015). r²SCAN+rVV10's shifts of the outer atoms, against 18 from diffraction on TiO2, Al2O3, MgO and ZnO: 64% off on average (our mark is 40%), and 12 are too large in size; 16 of 18 have the right sign. This missed our marks. A search with twice the effort, from another seed, found a lower form, by over 0.02 J/m², in 0 of 40 bare films that keep their phase. The largest gain was 0.00 J/m², or 0% of their mean surface energy. The records give the forms so found, but a film with no such start may have missed as much."], "members": [{"member": "monoclinic (P2₁/c), (-101)", "r²SCAN+rVV10": 1.85, "r²SCAN": 1.615, "PBEsol": 1.495, "LDA": 1.713, "one-shot HSE06": 1.472}, {"member": "monoclinic (P2₁/c), (011)", "r²SCAN+rVV10": 1.986, "r²SCAN": 1.752, "PBEsol": 1.635, "LDA": 1.834, "one-shot HSE06": 1.615}, {"member": "monoclinic (P2₁/c), (110)", "r²SCAN+rVV10": 1.904, "r²SCAN": 1.666, "PBEsol": 1.532, "LDA": 1.721, "one-shot HSE06": 1.519}, {"member": "polar orthorhombic (Pca2₁), (011)", "note": "A film that we count as having left this phase is 0.37 J/m² lower in r²SCAN+rVV10. Its faces have over 11 μC/cm² of uncancelled charge. Any faces with which it leaves its phase are passed over, so its faces needn't be those that it has at other thicknesses."}, {"member": "polar orthorhombic (Pca2₁), (101)", "note": "A film that we count as having left this phase is 0.34 J/m² lower in r²SCAN+rVV10. Its faces have over 11 μC/cm² of uncancelled charge. Any faces with which it leaves its phase are passed over, so its faces needn't be those that it has at other thicknesses."}, {"member": "polar orthorhombic (Pca2₁), (110)", "r²SCAN+rVV10": 2.077, "r²SCAN": 1.826, "PBEsol": 1.685, "LDA": 1.875, "one-shot HSE06": 1.675, "PBEsol in Quantum ESPRESSO": 1.674}, {"member": "tetragonal (P4₂/nmc), (100)", "note": "A film that we count as having left this phase is 0.30 J/m² lower in r²SCAN+rVV10. Any faces with which it leaves its phase are passed over, so its faces needn't be those that it has at other thicknesses.", "r²SCAN+rVV10": 1.978, "r²SCAN": 1.71, "PBEsol": 1.601, "LDA": 1.883, "one-shot HSE06": 1.585}, {"member": "tetragonal (P4₂/nmc), (112)", "note": "A film that we count as having left this phase is 0.28 J/m² lower in r²SCAN+rVV10. Any faces with which it leaves its phase are passed over, so its faces needn't be those that it has at other thicknesses.", "r²SCAN+rVV10": 2.001, "r²SCAN": 1.713, "PBEsol": 1.622, "LDA": 1.898, "one-shot HSE06": 1.546}], "agreement": {"margin": 0.02, "all methods": {"on_each_member's_sign": {"agree": 6, "disagree": 0}, "on_each_pair's_order": {"agree": 9, "disagree": 4, "too_close_to_tell": 2}}, "r²SCAN against r²SCAN+rVV10": {"on_each_member's_sign": {"agree": 6, "disagree": 0}, "on_each_pair's_order": {"agree": 12, "disagree": 0, "too_close_to_tell": 3}, "mean_difference": -0.252, "mean_absolute_difference_as_percent_of_the_mean_size": 12.8, "mean_absolute_difference_in_changes_between_members_as_percent_of_their_mean_size": 26.6}, "PBEsol against r²SCAN+rVV10": {"on_each_member's_sign": {"agree": 6, "disagree": 0}, "on_each_pair's_order": {"agree": 13, "disagree": 0, "too_close_to_tell": 2}, "mean_difference": -0.371, "mean_absolute_difference_as_percent_of_the_mean_size": 18.9, "mean_absolute_difference_in_changes_between_members_as_percent_of_their_mean_size": 19.7}, "LDA against r²SCAN+rVV10": {"on_each_member's_sign": {"agree": 6, "disagree": 0}, "on_each_pair's_order": {"agree": 9, "disagree": 1, "too_close_to_tell": 5}, "mean_difference": -0.145, "mean_absolute_difference_as_percent_of_the_mean_size": 7.4, "mean_absolute_difference_in_changes_between_members_as_percent_of_their_mean_size": 55.1}, "one-shot HSE06 against r²SCAN+rVV10": {"on_each_member's_sign": {"agree": 6, "disagree": 0}, "on_each_pair's_order": {"agree": 12, "disagree": 1, "too_close_to_tell": 2}, "mean_difference": -0.397, "mean_absolute_difference_as_percent_of_the_mean_size": 20.2, "mean_absolute_difference_in_changes_between_members_as_percent_of_their_mean_size": 34.9}}}, {"quantity": "the film's energy over the compound's usual crystal, in meV per cation", "methods_and_checks": ["Single points, in VASP unless another code is named, on r²SCAN+rVV10 structures that the learned potential PET-MAD searched, at 0 K with static nuclei. One-shot HSE06 is HSE06's energy and levels on r²SCAN+rVV10's orbitals, without self-consistency. r²SCAN+rVV10's bare surface energies, as means over Wulff shapes, against 17 measured on oxides, nearly all by calorimetry on powders: 28% off on average (our mark is 25%), and 7 are too large in size; the changes between them are 79% off (mark 50%), and 37 of 49 go the right way. This missed our marks. The measurements disagree too: monoclinic ZrO2 has 3.45 J/m² by its heat of solution (Radha et al., 2009), and 1.93 by that of adsorbing water (Drazin and Castro, 2015). r²SCAN+rVV10's shifts of the outer atoms, against 18 from diffraction on TiO2, Al2O3, MgO and ZnO: 64% off on average (our mark is 40%), and 12 are too large in size; 16 of 18 have the right sign. This missed our marks. A search with twice the effort, from another seed, found a lower form, by over 0.02 J/m², in 0 of 40 bare films that keep their phase. The largest gain was 0.00 J/m², or 0% of their mean surface energy. The records give the forms so found, but a film with no such start may have missed as much."], "members": [{"member": "monoclinic (P2₁/c), (-101)", "r²SCAN+rVV10": 400.6, "r²SCAN": 349.7, "PBEsol": 323.7, "LDA": 370.9, "one-shot HSE06": 318.6}, {"member": "monoclinic (P2₁/c), (011)", "r²SCAN+rVV10": 461.9, "r²SCAN": 407.7, "PBEsol": 380.4, "LDA": 426.6, "one-shot HSE06": 375.7}, {"member": "monoclinic (P2₁/c), (110)", "r²SCAN+rVV10": 450.1, "r²SCAN": 393.7, "PBEsol": 362.2, "LDA": 406.8, "one-shot HSE06": 359.0}, {"member": "polar orthorhombic (Pca2₁), (011)", "note": "A film that we count as having left this phase is 0.37 J/m² lower in r²SCAN+rVV10. Its faces have over 11 μC/cm² of uncancelled charge. Any faces with which it leaves its phase are passed over, so its faces needn't be those that it has at other thicknesses.", "r²SCAN+rVV10": 567.2, "r²SCAN": 521.4, "PBEsol": 490.4, "LDA": 532.3, "one-shot HSE06": 493.9}, {"member": "polar orthorhombic (Pca2₁), (101)", "note": "A film that we count as having left this phase is 0.34 J/m² lower in r²SCAN+rVV10. Its faces have over 11 μC/cm² of uncancelled charge. Any faces with which it leaves its phase are passed over, so its faces needn't be those that it has at other thicknesses.", "r²SCAN+rVV10": 600.1, "r²SCAN": 553.5, "PBEsol": 523.3, "LDA": 567.8, "one-shot HSE06": 524.1}, {"member": "polar orthorhombic (Pca2₁), (110)", "r²SCAN+rVV10": 517.9, "r²SCAN": 477.5, "PBEsol": 443.7, "LDA": 475.6, "one-shot HSE06": 453.3}, {"member": "tetragonal (P4₂/nmc), (100)", "note": "A film that we count as having left this phase is 0.30 J/m² lower in r²SCAN+rVV10. Any faces with which it leaves its phase are passed over, so its faces needn't be those that it has at other thicknesses.", "r²SCAN+rVV10": 581.6, "r²SCAN": 540.1, "PBEsol": 502.3, "LDA": 546.7, "one-shot HSE06": 519.2}, {"member": "tetragonal (P4₂/nmc), (112)", "note": "A film that we count as having left this phase is 0.28 J/m² lower in r²SCAN+rVV10. Any faces with which it leaves its phase are passed over, so its faces needn't be those that it has at other thicknesses.", "r²SCAN+rVV10": 581.8, "r²SCAN": 536.4, "PBEsol": 502.9, "LDA": 545.4, "one-shot HSE06": 506.3}], "agreement": {"margin": 3.0, "all methods": {"on_each_member's_sign": {"agree": 8, "disagree": 0}, "on_each_pair's_order": {"agree": 27, "disagree": 0, "too_close_to_tell": 1}}, "r²SCAN against r²SCAN+rVV10": {"on_each_member's_sign": {"agree": 8, "disagree": 0}, "on_each_pair's_order": {"agree": 27, "disagree": 0, "too_close_to_tell": 1}, "mean_difference": -47.7, "mean_absolute_difference_as_percent_of_the_mean_size": 9.2, "mean_absolute_difference_in_changes_between_members_as_percent_of_their_mean_size": 7.8}, "PBEsol against r²SCAN+rVV10": {"on_each_member's_sign": {"agree": 8, "disagree": 0}, "on_each_pair's_order": {"agree": 27, "disagree": 0, "too_close_to_tell": 1}, "mean_difference": -79.0, "mean_absolute_difference_as_percent_of_the_mean_size": 15.2, "mean_absolute_difference_in_changes_between_members_as_percent_of_their_mean_size": 5.2}, "LDA against r²SCAN+rVV10": {"on_each_member's_sign": {"agree": 8, "disagree": 0}, "on_each_pair's_order": {"agree": 27, "disagree": 0, "too_close_to_tell": 1}, "mean_difference": -36.1, "mean_absolute_difference_as_percent_of_the_mean_size": 6.9, "mean_absolute_difference_in_changes_between_members_as_percent_of_their_mean_size": 6.1}, "one-shot HSE06 against r²SCAN+rVV10": {"on_each_member's_sign": {"agree": 8, "disagree": 0}, "on_each_pair's_order": {"agree": 27, "disagree": 0, "too_close_to_tell": 1}, "mean_difference": -76.4, "mean_absolute_difference_as_percent_of_the_mean_size": 14.7, "mean_absolute_difference_in_changes_between_members_as_percent_of_their_mean_size": 13.6}}}, {"quantity": "the film's gap, in eV", "methods_and_checks": ["Single points, in VASP unless another code is named, on r²SCAN+rVV10 structures that the learned potential PET-MAD searched, at 0 K with static nuclei. One-shot HSE06 is HSE06's energy and levels on r²SCAN+rVV10's orbitals, without self-consistency. The crystals' ionisation energies in HSE06, one-shot or self-consistent, against 9 from photoemission on oxides and GaN: 7% off on average (our mark is 10%), and 3 are too large in size; the changes between them are 71% off (mark 50%), and 24 of 27 go the right way. This missed our marks. A search with twice the effort, from another seed, found a lower form, by over 0.02 J/m², in 0 of 40 bare films that keep their phase. The largest gain was 0.00 J/m², or 0% of their mean surface energy. The records give the forms so found, but a film with no such start may have missed as much. One-shot gaps are wider than self-consistent ones by 10% in TiO2, 32% in CeO2, and within 5% of them in our other compounds that had both."], "members": [{"member": "monoclinic (P2₁/c), (-101)", "r²SCAN+rVV10": 4.51, "one-shot HSE06": 5.74}, {"member": "monoclinic (P2₁/c), (011)", "r²SCAN+rVV10": 4.5, "one-shot HSE06": 5.5}, {"member": "monoclinic (P2₁/c), (110)", "r²SCAN+rVV10": 4.31, "one-shot HSE06": 5.32}, {"member": "polar orthorhombic (Pca2₁), (011)", "note": "A film that we count as having left this phase is 0.37 J/m² lower in r²SCAN+rVV10. Its faces have over 11 μC/cm² of uncancelled charge. Any faces with which it leaves its phase are passed over, so its faces needn't be those that it has at other thicknesses.", "r²SCAN+rVV10": 1.65, "one-shot HSE06": 2.68}, {"member": "polar orthorhombic (Pca2₁), (101)", "note": "A film that we count as having left this phase is 0.34 J/m² lower in r²SCAN+rVV10. Its faces have over 11 μC/cm² of uncancelled charge. Any faces with which it leaves its phase are passed over, so its faces needn't be those that it has at other thicknesses.", "r²SCAN+rVV10": 1.51, "one-shot HSE06": 2.56}, {"member": "polar orthorhombic (Pca2₁), (110)", "r²SCAN+rVV10": 4.25, "one-shot HSE06": 5.22}, {"member": "tetragonal (P4₂/nmc), (100)", "note": "A film that we count as having left this phase is 0.30 J/m² lower in r²SCAN+rVV10. Any faces with which it leaves its phase are passed over, so its faces needn't be those that it has at other thicknesses.", "r²SCAN+rVV10": 3.88, "one-shot HSE06": 5.11}, {"member": "tetragonal (P4₂/nmc), (112)", "note": "A film that we count as having left this phase is 0.28 J/m² lower in r²SCAN+rVV10. Any faces with which it leaves its phase are passed over, so its faces needn't be those that it has at other thicknesses.", "r²SCAN+rVV10": 4.35, "one-shot HSE06": 5.6}], "agreement": {"margin": 0.05, "one-shot HSE06 against r²SCAN+rVV10": {"on_each_member's_sign": {"agree": 8, "disagree": 0}, "on_each_pair's_order": {"agree": 25, "disagree": 1, "too_close_to_tell": 2}, "mean_difference": 1.1, "mean_absolute_difference_as_percent_of_the_mean_size": 30.3, "mean_absolute_difference_in_changes_between_members_as_percent_of_their_mean_size": 10.3}}}, {"quantity": "the crystal's ionisation energy through the film's faces, as their mean, in eV", "methods_and_checks": ["Single points, in VASP unless another code is named, on r²SCAN+rVV10 structures that the learned potential PET-MAD searched, at 0 K with static nuclei. One-shot HSE06 is HSE06's energy and levels on r²SCAN+rVV10's orbitals, without self-consistency. The crystals' ionisation energies in HSE06, one-shot or self-consistent, against 9 from photoemission on oxides and GaN: 7% off on average (our mark is 10%), and 3 are too large in size; the changes between them are 71% off (mark 50%), and 24 of 27 go the right way. This missed our marks. A search with twice the effort, from another seed, found a lower form, by over 0.02 J/m², in 0 of 40 bare films that keep their phase. The largest gain was 0.00 J/m², or 0% of their mean surface energy. The records give the forms so found, but a film with no such start may have missed as much. One-shot gaps are wider than self-consistent ones by 10% in TiO2, 32% in CeO2, and within 5% of them in our other compounds that had both."], "members": [{"member": "monoclinic (P2₁/c), (-101)", "r²SCAN+rVV10": 7.0, "one-shot HSE06": 7.73}, {"member": "monoclinic (P2₁/c), (011)", "r²SCAN+rVV10": 6.36, "one-shot HSE06": 7.1}, {"member": "monoclinic (P2₁/c), (110)", "r²SCAN+rVV10": 6.21, "one-shot HSE06": 6.94}, {"member": "polar orthorhombic (Pca2₁), (011)", "note": "A film that we count as having left this phase is 0.37 J/m² lower in r²SCAN+rVV10. Its faces have over 11 μC/cm² of uncancelled charge. Any faces with which it leaves its phase are passed over, so its faces needn't be those that it has at other thicknesses."}, {"member": "polar orthorhombic (Pca2₁), (101)", "note": "A film that we count as having left this phase is 0.34 J/m² lower in r²SCAN+rVV10. Its faces have over 11 μC/cm² of uncancelled charge. Any faces with which it leaves its phase are passed over, so its faces needn't be those that it has at other thicknesses."}, {"member": "polar orthorhombic (Pca2₁), (110)", "r²SCAN+rVV10": 6.25, "one-shot HSE06": 7.0}, {"member": "tetragonal (P4₂/nmc), (100)", "note": "A film that we count as having left this phase is 0.30 J/m² lower in r²SCAN+rVV10. Any faces with which it leaves its phase are passed over, so its faces needn't be those that it has at other thicknesses.", "r²SCAN+rVV10": 7.2, "one-shot HSE06": 7.91}, {"member": "tetragonal (P4₂/nmc), (112)", "note": "A film that we count as having left this phase is 0.28 J/m² lower in r²SCAN+rVV10. Any faces with which it leaves its phase are passed over, so its faces needn't be those that it has at other thicknesses.", "r²SCAN+rVV10": 7.32, "one-shot HSE06": 8.03}], "agreement": {"margin": 0.05, "one-shot HSE06 against r²SCAN+rVV10": {"on_each_member's_sign": {"agree": 6, "disagree": 0}, "on_each_pair's_order": {"agree": 14, "disagree": 0, "too_close_to_tell": 1}, "mean_difference": 0.728, "mean_absolute_difference_as_percent_of_the_mean_size": 10.8, "mean_absolute_difference_in_changes_between_members_as_percent_of_their_mean_size": 3.2}}}, {"quantity": "the mean surface stress, in N/m", "methods_and_checks": ["Single points, in VASP unless another code is named, on r²SCAN+rVV10 structures that the learned potential PET-MAD searched, at 0 K with static nuclei. One-shot HSE06 is HSE06's energy and levels on r²SCAN+rVV10's orbitals, without self-consistency. It hasn't been checked against measurements. A search with twice the effort, from another seed, found a lower form, by over 0.02 J/m², in 0 of 40 bare films that keep their phase. The largest gain was 0.00 J/m², or 0% of their mean surface energy. The records give the forms so found, but a film with no such start may have missed as much."], "members": [{"member": "monoclinic (P2₁/c), (-101)", "r²SCAN+rVV10": 1.65}, {"member": "monoclinic (P2₁/c), (011)", "r²SCAN+rVV10": 0.2}, {"member": "monoclinic (P2₁/c), (110)", "r²SCAN+rVV10": -0.35}, {"member": "polar orthorhombic (Pca2₁), (011)", "note": "A film that we count as having left this phase is 0.37 J/m² lower in r²SCAN+rVV10. Its faces have over 11 μC/cm² of uncancelled charge. Any faces with which it leaves its phase are passed over, so its faces needn't be those that it has at other thicknesses."}, {"member": "polar orthorhombic (Pca2₁), (101)", "note": "A film that we count as having left this phase is 0.34 J/m² lower in r²SCAN+rVV10. Its faces have over 11 μC/cm² of uncancelled charge. Any faces with which it leaves its phase are passed over, so its faces needn't be those that it has at other thicknesses."}, {"member": "polar orthorhombic (Pca2₁), (110)", "r²SCAN+rVV10": -0.97}, {"member": "tetragonal (P4₂/nmc), (100)", "note": "A film that we count as having left this phase is 0.30 J/m² lower in r²SCAN+rVV10. Any faces with which it leaves its phase are passed over, so its faces needn't be those that it has at other thicknesses.", "r²SCAN+rVV10": 5.74}, {"member": "tetragonal (P4₂/nmc), (112)", "note": "A film that we count as having left this phase is 0.28 J/m² lower in r²SCAN+rVV10. Any faces with which it leaves its phase are passed over, so its faces needn't be those that it has at other thicknesses.", "r²SCAN+rVV10": 0.02}]}, {"quantity": "the vacuum's level beside the polarisation's negative face, over that beside its positive one, in eV", "methods_and_checks": ["Single points, in VASP unless another code is named, on r²SCAN+rVV10 structures that the learned potential PET-MAD searched, at 0 K with static nuclei. One-shot HSE06 is HSE06's energy and levels on r²SCAN+rVV10's orbitals, without self-consistency. It hasn't been checked against measurements. A search with twice the effort, from another seed, found a lower form, by over 0.02 J/m², in 0 of 40 bare films that keep their phase. The largest gain was 0.00 J/m², or 0% of their mean surface energy. The records give the forms so found, but a film with no such start may have missed as much."], "members": [{"member": "polar orthorhombic (Pca2₁), (011)", "note": "A film that we count as having left this phase is 0.37 J/m² lower in r²SCAN+rVV10. Its faces have over 11 μC/cm² of uncancelled charge. Any faces with which it leaves its phase are passed over, so its faces needn't be those that it has at other thicknesses.", "r²SCAN+rVV10": 2.92, "r²SCAN": 2.93, "PBEsol": 2.65, "LDA": 2.63}, {"member": "polar orthorhombic (Pca2₁), (101)", "note": "A film that we count as having left this phase is 0.34 J/m² lower in r²SCAN+rVV10. Its faces have over 11 μC/cm² of uncancelled charge. Any faces with which it leaves its phase are passed over, so its faces needn't be those that it has at other thicknesses.", "r²SCAN+rVV10": 3.37, "r²SCAN": 3.38, "PBEsol": 3.09, "LDA": 3.07}], "agreement": {"margin": 0.05, "all methods": {"on_each_member's_sign": {"agree": 2, "disagree": 0}, "on_each_pair's_order": {"agree": 1, "disagree": 0}}, "r²SCAN against r²SCAN+rVV10": {"on_each_member's_sign": {"agree": 2, "disagree": 0}, "on_each_pair's_order": {"agree": 1, "disagree": 0}, "mean_difference": 0.01, "mean_absolute_difference_as_percent_of_the_mean_size": 0.3, "mean_absolute_difference_in_changes_between_members_as_percent_of_their_mean_size": 0.0}, "PBEsol against r²SCAN+rVV10": {"on_each_member's_sign": {"agree": 2, "disagree": 0}, "on_each_pair's_order": {"agree": 1, "disagree": 0}, "mean_difference": -0.275, "mean_absolute_difference_as_percent_of_the_mean_size": 8.7, "mean_absolute_difference_in_changes_between_members_as_percent_of_their_mean_size": 2.2}, "LDA against r²SCAN+rVV10": {"on_each_member's_sign": {"agree": 2, "disagree": 0}, "on_each_pair's_order": {"agree": 1, "disagree": 0}, "mean_difference": -0.295, "mean_absolute_difference_as_percent_of_the_mean_size": 9.4, "mean_absolute_difference_in_changes_between_members_as_percent_of_their_mean_size": 2.2}}}, {"quantity": "the polar shift in the film's middle, as a percentage of the crystal's", "methods_and_checks": ["Single points, in VASP unless another code is named, on r²SCAN+rVV10 structures that the learned potential PET-MAD searched, at 0 K with static nuclei. One-shot HSE06 is HSE06's energy and levels on r²SCAN+rVV10's orbitals, without self-consistency. It hasn't been checked against measurements. A search with twice the effort, from another seed, found a lower form, by over 0.02 J/m², in 0 of 40 bare films that keep their phase. The largest gain was 0.00 J/m², or 0% of their mean surface energy. The records give the forms so found, but a film with no such start may have missed as much."], "members": [{"member": "polar orthorhombic (Pca2₁), (011)", "note": "A film that we count as having left this phase is 0.37 J/m² lower in r²SCAN+rVV10. Its faces have over 11 μC/cm² of uncancelled charge. Any faces with which it leaves its phase are passed over, so its faces needn't be those that it has at other thicknesses.", "r²SCAN+rVV10": 62.0}, {"member": "polar orthorhombic (Pca2₁), (101)", "note": "A film that we count as having left this phase is 0.34 J/m² lower in r²SCAN+rVV10. Its faces have over 11 μC/cm² of uncancelled charge. Any faces with which it leaves its phase are passed over, so its faces needn't be those that it has at other thicknesses.", "r²SCAN+rVV10": 59.0}, {"member": "polar orthorhombic (Pca2₁), (110)", "r²SCAN+rVV10": 100.0}]}]}